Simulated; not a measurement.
{"formula": "Cu2Fe3PdO8", "space_group": "R-3m", "property": "magnetic ground state among collinear orders", "method": {"name": "r²SCAN+U (U = 3 eV on Cu and 2.5 eV on Fe)", "program": "dft", "known_error": "On oxides and halides with a U in our tests, it told rightly whether a magnet has a net moment or is an antiferromagnet in 158 of 184, missed measured ordered moments by 0.3 μB on average, and gave an order to 10 of 11 that really have none. Its competing phases and elements may have used any of our builds. Put on one zero, their energies agreed within 0.13 meV per atom in nine of ten, but about one magnetic run in fifty ended in another state."}, "notes": ["The moments are spins alone, and a site's is that within a sphere whose radius is about 0.4 of its atom's shortest bond.", "A label such as O1 counts that element's sites, in the structure's order.", "The polarisation is averaged over about 0.1 eV."], "caution": "Some of these results are doubtful; see the notes after them.", "values": {"magnetic_order": "ferrimagnetic", "kind_of_order_is_decided_in_this_method": false, "net_moment_μB_per_formula_unit": 14.0, "magnetisation_T": 1.07, "site_moments_μB": {"Cu": -0.31, "Fe": 3.98, "Pd": 0.04, "O1": 0.29, "O2": [0.19, 0.13]}, "spin_polarisation_at_fermi_level_percent": 100, "whole_band_gap_of_the_insulating_spin_eV": 1.07, "list_of_orders": [{"order": "parallel spins on Fe with Cu opposed", "energy_meV_per_magnetic_atom": 0}, {"order": "spins opposed in all of the Fe–Fe pairs at 2.97 Å and 2/3 at 5.24 Å", "energy_meV_per_magnetic_atom": 8.8}, {"order": "spins opposed in half of the Fe–Fe pairs at 2.97 Å and 1/3 at 5.24 Å", "energy_meV_per_magnetic_atom": 13.7}, {"order": "spins opposed in half of the Fe–Fe pairs at 2.97 Å and 2/3 at 5.24 Å", "energy_meV_per_magnetic_atom": 13.8}]}, "structure": {"cell": {"a": 5.971, "c": 14.851}, "sites": [["Cu", "6c", 0, 0, 0.3701], ["Fe", "9d", 0.5, 0, 0.5], ["Pd", "3a", 0, 0, 0], ["O", "6c", 0, 0, 0.2357], ["O", "18h", 0.1524, 0.8476, 0.0862]], "relaxed_in": "r²SCAN+U (U = 3 eV on Cu and 2.5 eV on Fe)", "starting_structure": "a calculated one, made by putting other elements into a structure from the Materials Project or the Crystallography Open Database and relaxing it with the learned potential PET-OMat"}, "ground_state": {"method": "r²SCAN+U", "program": "dft", "energy_above_hull_meV_per_atom": 101}, "notes_on_the_results": {"notes": ["By their coarse meshes of k-points, the list's energies can be several meV off.", "The magnetic order is undecided, since the lowest states are too close to rank with confidence. One of them has opposed spins and no net moment, and the values are for another.", "This is the lowest state found from 14 collinear starts. The list's distances and energies, per Fe, are from rougher runs with fewer k-points, on the structure relaxed from parallel spins. With the two compared states relaxed and with the full k-points, the best other state whose large spins aren't parallel (spins opposed in half of the pairs at 2.97 Å and 1/3 at 5.24 Å) lies 2.9 meV per Fe higher. The list leaves out further states, from +19.5 up.", "The best other state, which lay at +13.7 meV per Fe in the rougher runs, has relaxed into a structure that differs from the ground state's by a strain of up to 1.7% and shifts of up to 0.04 Å. A start with parallel spins that is relaxed from there reaches no clearly lower form.", "In its magnetic order, a distortion strains the crystal by up to 0.8% and shifts atoms by up to 0.02 Å, which is averaged out in the structure that is given.", "The electrons with a U may settle in several states, and this is the lowest that a search found in this cell. A run that starts from free atoms' orbitals, with high parallel spins, ends instead in another metallic state. That lies 8 meV per atom above the lowest state that a search of the orbitals finds, with both on a starting guess that a learned potential had relaxed and DFT hadn't.", "It is a half-metal, with its gap in the minority spin.", "The crystal comes out as a metal with its U, which suits insulators: a U favours moments, and an order of charges or orbitals that would open a gap can be missed."]}}